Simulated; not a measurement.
{"formula": "Fr2LiPuI6", "space_group": "Fm-3m", "property": "a calculation that gave no result", "of": {"calculation": "the phonons' Boltzmann equation", "settings": {"functional": "r2SCAN", "temperature": 300, "grain": 100}}, "method": {"name": "the phonons' Boltzmann equation, for the crystal as relaxed in r²SCAN+rVV10", "program": "dft"}, "notes": ["The remaining notes are on the crystal's structure and ground state.", "Nearly all the compounds of Fr from which the hull is built are copies of like elements' compounds, so a missing competing phase is likelier than usual.", "A partly filled 5f shell has several states in r²SCAN, and a calculation can end in one that is up to 0.1 eV per atom above the lowest, with another gap and another ranking of the magnetic orders.", "r²SCAN puts the filled 5f levels of plutonium too high and the empty ones too low, so the real gap may be much wider than r²SCAN's, as it was by 1.5 to 2 eV in our tests of three dioxides.", "With spin–orbit coupling a gap in r²SCAN+rVV10 is usually too narrow, so it needn't be nearer the real one than the gap without.", "r²SCAN+rVV10 can choose the wrong magnetic order, or give one to a crystal that really has none."], "caution": "The crystal's structure or ground state is in some doubt; see the notes after the results.", "structure": {"cell": {"a": 12.006}, "sites": [["Fr", "8c", 0.25, 0.25, 0.25], ["Li", "4a", 0, 0, 0], ["Pu", "4b", 0.5, 0.5, 0.5], ["I", "24e", 0.2448, 0, 0]], "relaxed_in": "r²SCAN+rVV10", "starting_structure": "a guess, made by putting other elements into another crystal's structure, with its cell estimated from like compounds, by learned potentials and a fit to DFT's volumes"}, "ground_state": {"method": "r²SCAN+rVV10", "program": "dft", "energy_above_hull_meV_per_atom": 0, "magnetic_order": "antiferromagnetic", "kind_of_order_is_decided_in_this_method": false}, "notes_on_the_results": {"notes": ["The conductivity isn't settled, since in 2 of the first 2 pairs of displaced supercells the electrons settled with other magnetic moments than the crystal's at rest.", "The remaining notes are on the crystal's structure and ground state.", "The ground state's moments on plutonium are the spins alone, without the orbital moments that spin–orbit coupling brings. The real moments on plutonium, and their order, may be quite different, or they may vanish.", "The magnetic order is undecided, since the orders that were compared may have ended in different structures or states.", "A distortion to a lower symmetry shifts atoms by up to 0.01 Å, which is averaged out in the structure that is given.", "The ground state's band edges weren't searched for again with spin–orbit coupling, so its gap with that may be too wide."]}, "run_times": {"this_calculation": ["Drawing of randomly displaced supercells: 1 s on 4 vCPUs (AMD EPYC).", "r²SCAN+rVV10 single point, with its SCF unconverged, 2 runs (100 atoms, 2 k-points, spin-polarised): 43 min to 1.8 h each on 32 vCPUs (Intel Xeon).", "r²SCAN+rVV10 single point, with its SCF unconverged, 2 runs (60 atoms, 4 k-points, spin-polarised): 45 to 52 min each on 16 vCPUs (Intel Xeon).", "r²SCAN+rVV10 single point, 4 runs (spin-polarised): from 61 min (60 atoms, 4 k-points) to 4.4 h (100 atoms, 2 k-points) on 32 vCPUs, summing to 9.1 h.", "Together these used 398 vCPU-hours."]}}